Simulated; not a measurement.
{"formula": "CeVO4", "space_group": "I4_1/amd", "property": "relaxed structure and ground state", "method": {"name": "LDA", "program": "dft", "in_general": "The crystal is relaxed with density functional theory in a plane-wave PAW code, using LDA, the local density approximation, with spin. DFT starts from a learned potential's guess (PET-MAD or PET-OMat) where that lies near the starting structure, and from the starting structure too where the guess goes far. A few collinear magnetic orders are tried wherever a moment survives, and the relaxation keeps the starting symmetry unless such an order lowers it. All this is at 0 K, for perfectly ordered crystals, without zero-point energy, spin–orbit coupling, a Hubbard U or long-range dispersion forces.", "caveats": ["The ground state's runs didn't search the filling of the open d or f shell, so a state of lower energy, perhaps with a gap, may have been missed.", "Its PAW files were made for PBE, and in tests two programs' LDA formation energies typically differed by 0.01 eV per atom, and by 0.02 in oxides."]}, "notes": ["Ce's 4f electrons are in the valence. Functionals often place such levels poorly, and we haven't tested LDA on them."], "caution": "Some of these results are doubtful; see the notes after them.", "values": {"volume_Å3_per_atom": 13.66, "density_g_per_cm3": 5.17, "formation_energy_eV_per_atom": -3.227, "band_gap_eV": 0.0, "magnetic_order": "ferromagnetic", "net_spin_moment_μB_per_formula_unit": 1.0, "largest_atomic_spin_moment_μB": 0.65}, "structure": {"origin_choice": 2, "cell": {"a": 7.188, "c": 6.347}, "sites": [["Ce", "4a", 0, 0.75, 0.125], ["V", "4b", 0, 0.25, 0.375], ["O", "16h", 0, 0.0673, 0.2016]], "relaxed_in": "LDA", "starting_structure": "a measured one from the Crystallography Open Database", "before_relaxation": {"space_group": "I4_1/amd", "origin_choice": 2, "cell": {"a": 7.383, "c": 6.485}, "sites": [["Ce", "4a", 0, 0.75, 0.125], ["V", "4b", 0, 0.25, 0.375], ["O", "16h", 0, 0.0717, 0.2066]]}}, "measured": ["Measured at an unlisted temperature: a = 7.383 Å and c = 6.485 Å (Zeitschrift für Naturforschung B 45, 598, 1990; COD 7223689). The relaxed volume is 7.2% smaller. In the measured cell, the relaxed fractional coordinates put every atom within 0.05 Å of its measured place."], "notes_on_the_results": {"notes": ["Relaxed CeVO₄: space group I4_1/amd, 12 atoms in the primitive cell, 13.66 Å³ per atom, 5.17 g/cm³", "Neighbours: Ce has 8 O (4 at 2.33 and 4 at 2.45 Å) [distorted CeO₈ triangular dodecahedron]. V has 4 O at 1.71 Å [VO₄ tetrahedron, angles 100 to 114°]. O has 1 V at 1.71 Å and 2 Ce at 2.33 and 2.45 Å. The shortest Ce–V distance is 3.17 Å, Ce–Ce 3.93 Å and V–V 3.93 Å.", "Formation energy: −3.227 eV per atom, from fcc Ce (space group Fm-3m), bcc V (space group Im-3m) and O₂ molecules.", "Magnetism: ferromagnetic, with a net moment of 1.00 μB per formula unit (μ₀M = 0.142 T). The moments within atomic spheres, whose radii are about 0.4 of each atom's shortest bond and so grow with it, are Ce 0.65, V 0.21 μB.", "This is the lowest state found from 17 collinear starts. On the structure relaxed from parallel spins, rougher runs with fewer k-points give the states these energies in meV per Ce, by the share of Ce–Ce pairs that are opposed: parallel, 0; 1/4 at 3.93 Å and half at 5.99 Å (0.1 μB on V), +36; half at 3.93 Å and half at 5.99 Å (0.1 μB on V), +47; half at 3.93 Å and all at 5.99 Å (0.5 μB on Ce and 0.1 μB on V), +48. With each relaxed and with the full k-points, the best other state lies 37 meV per Ce higher. The list leaves out further states, from +53 up.", "The V ions lie on a symmetry axis with their d level partly filled. Uniform strains that split it led to no clearly lower state, but no run started from a Jahn–Teller distortion that alternates from ion to ion. So LDA could have missed a gap that needs such a distortion, or an order of the orbitals or charges.", "Band gap (LDA): none, so it is a metal. The density of states at the Fermi level, averaged over about 0.1 eV, is 1.07 per eV per atom. Its spin polarisation is 99%, in favour of the majority spin. It is on the verge of being a half-metal, and isn't counted as one: the minority spin has a gap of 3.25 eV, with the Fermi level within 0.05 eV of its upper edge."]}, "run_times": {"this_calculation": ["LDA single point, 17 runs: from 2 s (12 atoms, 5×5×5 k-mesh, light settings) to 52 s (24 atoms, 54 k-points, spin-polarised, light settings) on 4 vCPUs (AMD EPYC), summing to 6.9 min.", "LDA single point, 12 runs (spin-polarised): from 19 s (24 atoms, 64 k-points, light settings) to 2.8 min (24 atoms, 288 k-points) on 16 vCPUs, summing to 9.8 min.", "LDA relaxation, 4 runs (spin-polarised): from 27 s (12 atoms, 6×6×6 k-mesh, 6 steps) to 3.4 min (24 atoms, 288 k-points, 5 steps) on 16 vCPUs (AMD EPYC), summing to 7.0 min.", "LDA single point with band energies (12 atoms, 576 k-points, bands at 146 k-points, spin-polarised): 14 s on 16 vCPUs (AMD EPYC).", "LDA single point with band energies (12 atoms, 576 k-points, bands at 21 k-points, spin-polarised): 31 s on 4 vCPUs (AMD EPYC).", "Together these used 5.0 vCPU-hours."]}}